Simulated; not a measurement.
{"material": "amorphous SiO₂/largely crystalline HfO₂ with an oxide layer of Pr, at 3.6×10¹⁴ cations/cm²", "family": "thinner and thicker dipole layers between amorphous silica and largely crystalline hafnia", "design": {"dopant": "Pr", "codopant": null, "share": 50, "cations": 4}, "added_cations_1e14_per_cm2": {"Pr": 3.63}, "method": "Learned potentials made this structure. NEP89 quenched the two films, and PET-MAD relaxed them, and then, with every mass set to 25 u, melted the middle of the stack at 5000 K, held it at 3200 K for 4.5 ps, cooled it to 1400 K in 9 ps and then to 100 K, and relaxed it. r²SCAN in our DFT code at 500 eV (PAW, Γ point, dipole correction) then relaxed it for up to 12 steps, towards 0.12 eV/Å. Atoms tagged 0 stayed where the potentials put them, and those tagged 2 moved as one body. The undoped stacks' and crystalline oxides' values were calculated beforehand in our DFT code, with the same PAW files. A threshold shift is the vacuum step of a blank, which is the same stack with a layer of HfO₂, less this stack's. The learned potential is poor for open 4f shells, so it melted La in place of Pr, and only the DFT relaxation tells the two apart. There Pr is trivalent, with its 4f electrons held in the core, so their levels are left out of the gap. The blank's layer has as many cations as this one. What HSE06 adds to the blank is taken from a blank with eight. No cell was tested for whether bonds still join the silica to the hafnia.", "check_against_measurements": "At this dose the method failed its check. With La, Al and Y, mean shifts from the blank were 0.165 V off, where predicting no shift gives 0.166, though the three came out in the measured order. From the stack with no layer, which wasn't the check's zero, they were 0.05 V off. The measured values were interpolated or scaled from other doses, and the other elements and quantities are unchecked at this one. No measured shift was compared for Pr.", "limits": "There is no silicon channel, gate metal or fixed charge, and the layer was put at the interface by hand. The potentials have no explicit long-range electrostatics. PET-MAD's energies favour large dipoles more than r²SCAN's do, so it probably exaggerates differences between layers. The slab's free faces can set its gap. The melt's height is fixed by an assumed volume for each oxide, which the added thickness mostly repeats.", "note": "This is one small glass. Its step scatters from glass to glass by 0.6 to 1.2 V, depending on the layer, so only the mean of many is a prediction. A state's shares are as our DFT code divides it among the atoms, and another division would give other shares.", "caution": "Some of these results are doubtful; see the notes after them.", "zero_of_the_shifts": "The blank only adds HfO₂ to HfO₂, which should shift nothing, yet its vacuum step lies 0.21 ± 0.05 V from that of the stack with no layer, for an unknown cause. So the zero of these shifts is unsure by about that much, and those from the blank were mostly more negative than the measured ones.", "threshold_shift_of_all_cells_V": {"mean": -0.309, "standard_error": 0.072, "cells": 127, "mean_from_the_stack_with_no_layer": -0.095}, "r2SCAN": {"vacuum_step_hafnia_less_silica_eV": -0.144, "slab_gap_eV": 3.968, "highest_filled_state_shares": {"O": 0.95, "Si": 0.0, "Hf": 0.04, "Pr": 0.0}, "lowest_empty_state_shares": {"O": 0.65, "Si": 0.2, "Hf": 0.01, "Pr": 0.14}, "threshold_shift_V": -1.699, "largest_force_left_eV_per_angstrom": 0.295, "dopants": {"Pr": {"effective_coordination_number": 5.0, "oxygen_bond_angstrom": 2.366, "share_of_its_oxygens_on_Si": 0.07, "share_of_its_oxygens_on_Hf": 0.93}}, "Si_O_Si_bridges": 48, "oxygens_on_one_Si": 1, "O_O_bonds": 0}, "structure_from_the_learned_potentials": {"cell_angstrom": [10.5, 10.5, 28.0], "elements": "O Si O Si O O O Si Si Si Si O O O O O O O Si O O O O O O O O Si Si O O O Si Si Si Si O O O O O Si O Si Si O O Si O O O Si Si Si O O Si O O O O O O O O O O Si Si O O Si O O O Hf Hf O O O O Hf Hf O O Hf O O O Hf Hf O Hf O O O O O O Hf Hf Hf O Hf Hf O O O O O O O O O Hf Hf Hf O O O O Hf Hf O O O Hf O O Hf O Hf Hf O Hf O O O O Hf O O O O O O Pr O O O O Pr Pr Pr", "tags": "0001110010001000011100110010001011000011000011100001111111001111101111101221112211222212211111211122221112111111111222212222221111212121221222221111111111", "positions_angstrom": [[5.39, 8.342, 5.741], [2.246, 3.444, 5.825], [2.34, 6.485, 7.809], [2.393, 8.964, 11.43], [9.04, 5.308, 10.561], [6.189, 9.3, 12.542], [1.194, 2.421, 5.107], [0.856, 8.887, 6.323], [7.71, 4.603, 9.96], [4.861, 2.137, 6.439], [2.404, 6.354, 6.18], [0.125, 1.775, 7.432], [9.77, 9.411, 10.214], [1.341, 10.381, 5.886], [5.27, 7.155, 8.056], [6.27, 3.005, 6.451], [5.158, 4.375, 8.3], [3.126, 3.842, 9.68], [1.723, 1.34, 11.09], [5.622, 6.708, 12.559], [3.773, 2.955, 5.532], [7.704, 4.504, 8.335], [6.012, 9.353, 17.235], [3.801, 4.998, 11.887], [3.962, 6.274, 5.811], [1.108, 8.76, 7.921], [2.403, 8.065, 10.079], [6.443, 4.4, 7.304], [5.823, 9.786, 6.354], [7.312, 9.922, 5.766], [7.412, 10.424, 10.353], [1.628, 7.661, 5.585], [5.436, 5.244, 11.864], [6.435, 2.669, 11.529], [0.986, 2.712, 8.412], [5.941, 8.342, 8.912], [6.418, 5.698, 6.312], [5.719, 9.681, 7.983], [2.699, 0.046, 11.187], [0.908, 8.88, 12.124], [4.353, 1.982, 7.99], [0.433, 1.247, 5.929], [5.031, 0.62, 5.881], [8.786, 10.09, 6.318], [10.175, 9.897, 11.738], [5.241, 8.299, 10.363], [3.601, 8.394, 12.378], [1.553, 7.498, 8.822], [9.752, 8.802, 6.055], [9.444, 0.815, 5.466], [1.853, 4.984, 5.49], [2.635, 4.095, 11.182], [0.07, 5.19, 10.046], [5.174, 8.187, 11.973], [0.268, 0.918, 11.674], [2.315, 2.655, 11.878], [7.282, 10.356, 11.978], [5.207, 2.56, 10.447], [0.121, 3.906, 9.059], [8.699, 10.322, 7.934], [7.571, 8.205, 9.086], [6.343, 5.363, 10.502], [6.063, 3.908, 12.572], [0.318, 6.626, 9.377], [1.571, 1.724, 9.542], [2.088, 3.343, 7.424], [1.254, 4.979, 11.195], [8.413, 9.593, 9.34], [4.473, 3.149, 9.096], [7.707, 3.12, 10.636], [6.782, 1.351, 12.387], [5.295, 6.881, 6.454], [0.516, 9.629, 17.078], [7.754, 0.581, 22.889], [7.426, 9.331, 21.076], [4.602, 5.826, 18.668], [4.698, 2.35, 18.759], [0.74, 7.645, 19.132], [10.195, 0.586, 22.838], [4.898, 9.338, 20.879], [7.865, 8.02, 15.363], [2.116, 0.643, 17.648], [1.064, 4.081, 21.364], [2.503, 4.08, 22.891], [4.945, 7.586, 22.838], [8.9, 5.831, 22.464], [8.509, 5.962, 17.12], [7.754, 4.081, 22.893], [2.177, 2.331, 21.076], [10.006, 2.345, 18.85], [7.304, 7.629, 17.52], [3.245, 2.257, 17.206], [7.207, 4.198, 17.37], [6.043, 4.116, 19.201], [2.504, 0.58, 22.89], [8.363, 0.754, 15.761], [0.584, 2.202, 17.172], [0.797, 0.553, 19.264], [7.426, 2.333, 21.077], [3.649, 5.831, 22.465], [3.65, 9.33, 22.464], [6.314, 4.083, 21.366], [0.087, 0.214, 14.439], [9.909, 5.822, 18.691], [9.919, 9.309, 18.823], [2.176, 9.331, 21.076], [8.784, 3.935, 18.622], [8.755, 7.542, 19.03], [6.015, 5.877, 17.152], [0.813, 4.048, 19.207], [1.661, 3.838, 15.328], [0.662, 5.623, 17.168], [8.036, 3.807, 15.607], [3.265, 9.612, 17.118], [2.082, 4.052, 17.344], [1.063, 0.581, 21.365], [8.9, 2.332, 22.466], [10.195, 4.087, 22.835], [10.149, 2.338, 20.88], [8.55, 9.277, 17.355], [7.755, 7.581, 22.89], [1.064, 7.582, 21.362], [8.9, 9.331, 22.465], [2.504, 7.58, 22.888], [10.148, 9.34, 20.879], [10.148, 5.84, 20.879], [4.628, 9.356, 18.739], [3.537, 4.076, 18.928], [6.221, 2.333, 17.294], [7.236, 0.5, 17.388], [2.176, 5.83, 21.076], [9.595, 9.374, 15.475], [6.314, 7.581, 21.364], [6.021, 0.573, 19.224], [6.313, 0.581, 21.364], [6.062, 7.594, 19.201], [7.427, 5.83, 21.078], [10.195, 7.586, 22.835], [3.58, 7.583, 18.817], [3.649, 2.33, 22.466], [4.899, 2.337, 20.882], [4.944, 4.085, 22.837], [4.945, 0.583, 22.836], [4.898, 5.84, 20.881], [10.028, 4.701, 13.759], [8.749, 9.893, 12.554], [2.014, 7.634, 17.072], [3.297, 5.645, 16.961], [3.497, 0.619, 19.134], [0.099, 7.549, 15.022], [8.738, 0.797, 18.749], [8.379, 5.963, 14.687], [1.357, 5.656, 14.219], [9.985, 2.383, 14.953]]}, "structure_after_r2SCAN": {"cell_angstrom": [10.5, 10.5, 28.0], "elements": "O Si O Si O O O Si Si Si Si O O O O O O O Si O O O O O O O O Si Si O O O Si Si Si Si O O O O O Si O Si Si O O Si O O O Si Si Si O O Si O O O O O O O O O O Si Si O O Si O O O Hf Hf O O O O Hf Hf O O Hf O O O Hf Hf O Hf O O O O O O Hf Hf Hf O Hf Hf O O O O O O O O O Hf Hf Hf O O O O Hf Hf O O O Hf O O Hf O Hf Hf O Hf O O O O Hf O O O O O O Pr O O O O Pr Pr Pr", "tags": "0001110010001000011100110010001011000011000011100001111111001111101111101221112211222212211111211122221112111111111222212222221111212121221222221111111111", "positions_angstrom": [[5.39, 8.342, 5.741], [2.246, 3.444, 5.825], [2.34, 6.485, 7.809], [2.276, 8.959, 11.419], [9.016, 5.365, 10.515], [5.861, 9.498, 12.479], [1.194, 2.421, 5.107], [0.856, 8.887, 6.323], [7.688, 4.647, 9.95], [4.861, 2.137, 6.439], [2.404, 6.354, 6.18], [0.125, 1.775, 7.432], [9.69, 9.606, 10.391], [1.341, 10.381, 5.886], [5.27, 7.155, 8.056], [6.27, 3.005, 6.451], [5.158, 4.375, 8.3], [3.088, 3.864, 9.626], [1.636, 1.354, 11.106], [5.588, 6.772, 12.509], [3.773, 2.955, 5.532], [7.704, 4.504, 8.335], [5.475, 9.208, 16.681], [3.775, 5.041, 11.8], [3.962, 6.274, 5.811], [1.108, 8.76, 7.921], [2.39, 8.07, 10.059], [6.443, 4.4, 7.304], [5.823, 9.786, 6.354], [7.312, 9.922, 5.766], [7.262, 10.516, 10.299], [1.628, 7.661, 5.585], [5.388, 5.327, 11.794], [6.397, 2.747, 11.533], [0.986, 2.712, 8.412], [5.941, 8.342, 8.912], [6.418, 5.698, 6.312], [5.719, 9.681, 7.983], [2.592, 0.047, 11.212], [0.823, 8.813, 12.08], [4.353, 1.982, 7.99], [0.433, 1.247, 5.929], [5.031, 0.62, 5.881], [8.786, 10.09, 6.318], [10.108, 9.984, 12.143], [5.175, 8.286, 10.329], [3.47, 8.335, 12.349], [1.553, 7.498, 8.822], [9.752, 8.802, 6.055], [9.444, 0.815, 5.466], [1.853, 4.984, 5.49], [2.62, 4.106, 11.134], [0.04, 5.207, 10.013], [5.037, 8.233, 11.938], [0.181, 1.042, 11.722], [2.301, 2.682, 11.834], [7.082, 10.402, 11.915], [5.159, 2.622, 10.465], [0.121, 3.906, 9.059], [8.699, 10.322, 7.934], [7.565, 8.264, 9.14], [6.327, 5.431, 10.456], [6.051, 4.029, 12.547], [0.303, 6.626, 9.331], [1.554, 1.726, 9.54], [2.088, 3.343, 7.424], [1.231, 5.002, 11.168], [8.414, 9.679, 9.424], [4.447, 3.161, 9.089], [7.671, 3.177, 10.636], [6.758, 1.444, 12.39], [5.295, 6.881, 6.454], [-0.052, 9.456, 16.522], [7.223, 0.418, 22.342], [6.895, 9.168, 20.529], [4.069, 5.668, 18.121], [4.176, 2.177, 18.213], [0.195, 7.478, 18.582], [9.664, 0.423, 22.291], [4.366, 9.175, 20.332], [7.311, 7.861, 14.866], [1.584, 0.474, 17.112], [0.532, 3.918, 20.818], [1.972, 3.917, 22.344], [4.413, 7.423, 22.291], [8.368, 5.669, 21.918], [7.96, 5.789, 16.619], [7.223, 3.918, 22.346], [1.645, 2.168, 20.53], [9.473, 2.188, 18.316], [6.754, 7.461, 16.993], [2.718, 2.086, 16.683], [6.697, 4.019, 16.877], [5.515, 3.939, 18.652], [1.973, 0.418, 22.344], [7.943, 0.54, 15.201], [0.044, 2.019, 16.626], [0.258, 0.393, 18.715], [6.895, 2.17, 20.53], [3.117, 5.668, 21.919], [3.118, 9.167, 21.917], [5.782, 3.92, 20.819], [-0.231, -0.184, 13.804], [9.376, 5.658, 18.161], [9.374, 9.156, 18.281], [1.645, 9.168, 20.529], [8.249, 3.784, 18.154], [8.215, 7.381, 18.491], [5.484, 5.681, 16.605], [0.292, 3.876, 18.654], [1.162, 3.581, 14.836], [0.106, 5.433, 16.602], [7.704, 3.57, 15.197], [2.722, 9.444, 16.578], [1.56, 3.886, 16.836], [0.532, 0.419, 20.818], [8.369, 2.169, 21.919], [9.664, 3.924, 22.288], [9.618, 2.176, 20.334], [7.983, 9.116, 16.84], [7.223, 7.418, 22.343], [0.533, 7.419, 20.816], [8.368, 9.168, 21.918], [1.972, 7.417, 22.342], [9.617, 9.178, 20.332], [9.616, 5.677, 20.332], [4.094, 9.196, 18.19], [3.017, 3.921, 18.379], [5.697, 2.171, 16.723], [6.712, 0.346, 16.825], [1.645, 5.667, 20.529], [8.943, 9.154, 14.947], [5.782, 7.419, 20.818], [5.496, 0.414, 18.651], [5.782, 0.418, 20.817], [5.511, 7.431, 18.645], [6.895, 5.668, 20.532], [9.664, 7.424, 22.288], [3.041, 7.417, 18.29], [3.118, 2.168, 21.92], [4.367, 2.174, 20.335], [4.413, 3.923, 22.29], [4.414, 0.42, 22.29], [4.366, 5.677, 20.334], [9.584, 4.473, 13.242], [8.427, 9.726, 12.524], [1.444, 7.484, 16.616], [2.732, 5.499, 16.386], [2.962, 0.451, 18.596], [-0.517, 7.306, 14.534], [8.199, 0.658, 18.18], [7.964, 5.754, 14.248], [0.874, 5.521, 13.848], [9.581, 2.314, 14.423]]}, "notes_on_the_results": {"known_limit": "Where our DFT code holds a lanthanide's 4f shell in the core, it uses pslibrary's PAW files with an added f projector. That projector was set by agreement with VASP, so a repeat in VASP isn't wholly independent. "}, "run_times": ["melt and quench of 2 cells with the learned potential PET-MAD, 64 runs (154 atoms): 2,975 to 7,373 s each on 4 vCPUs (AMD EPYC, Intel Xeon).", "r²SCAN relaxation in our DFT code, 128 runs (154 atoms): 126 to 710 s each on 16 vCPUs (AMD EPYC, Intel Xeon).", "HSE06 single point in our DFT code, 4 runs (154 atoms): 412 to 942 s each on 16 vCPUs (AMD EPYC, Intel Xeon)."]}